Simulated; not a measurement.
{"formula": "PuSn2Sb", "space_group": "P4/mmm", "property": "relaxed structure and formation energy", "method": {"name": "r²SCAN+rVV10", "program": "dft", "known_error": "On compounds of Pa to Cm in our tests, with or without rVV10, it missed over 50 measured formation enthalpies by 0.07 to 0.08 eV per atom and 147 volumes by 2.2% on average."}, "notes": ["A learned potential took the relaxation's first steps, and DFT finished it. No distortion of lower symmetry was looked for, except any that an order of spins or orbitals brings, so the crystal may be unstable against one.", "The values with spin–orbit coupling rest on a further run, with no atom moved and the spins started along c. All the others leave it out. With Pa to Cm we haven't tested the coupling's effect on the formation energy against measurement, and it can differ much between functionals and between programs.", "The hull is built from a list of measured and predicted phases of these elements, in the same method. Most of those were relaxed by a learned potential and then loosely by DFT, which in a few left the potential's cell as it was.", "In our tests the cohesive energies of Th to Cm missed by up to 1 eV per atom.", "The density takes Pu's mass number as 244.", "The states at the Fermi level are averaged over about 0.1 eV.", "Our list of phases has no other structure of this formula, so none was compared.", "A partly filled 5f shell has several states in r²SCAN, and a calculation can end in one that is up to 0.1 eV per atom above the lowest, with another gap and another ranking of the magnetic orders. In our tests, r²SCAN's volumes for metals with moments on plutonium ran from 6% too small to 10% too large.", "The moments on plutonium are the spins alone, without the orbital moment, which opposes the spin and is usually as large or larger. The real moments on plutonium, and their order, may be quite different, and in many such metals they vanish. With five 5f electrons plutonium's real moment is about 1 μB at most, and with six it is zero, so a larger spin here doesn't mean a larger real moment.", "Plutonium has no stable isotope, so this crystal is radioactive.", "DFT can miss strong correlation in the 5f bands of plutonium, so the real states at the Fermi level may be quite different.", "r²SCAN+rVV10 can give a metal moments that are too large, or that the real one lacks, and can choose the wrong order."], "caution": "Some of these results are doubtful; see the notes after them.", "values": {"formation_energy_eV_per_atom": -0.489, "energy_above_hull_meV_per_atom": 11, "cohesive_energy_eV_per_atom": 3.85, "band_gap_eV": 0.0, "states_at_fermi_level_per_eV_per_atom": 0.68, "unenhanced_sommerfeld_coefficient_mJ_per_K2_per_mol_of_atoms": 1.6, "density_g_per_cm3": 9.87, "volume_Å3_per_atom": 25.36, "magnetic_order": "antiferromagnetic", "kind_of_order_is_decided_in_this_method": true, "net_moment_μB_per_formula_unit": 0.0, "formation_energy_with_spin_orbit_eV_per_atom": -0.463, "band_gap_with_spin_orbit_eV": 0.0, "states_at_fermi_level_with_spin_orbit_per_eV_per_atom": 0.88, "dimensions_of_bonding": 3, "is_polar": false, "nearest_neighbours_Å": {"Pu–Sb": 3.23, "Sn–Sn": 3.23}, "neighbours": {"Pu": "4 Sb at 3.23 Å and 8 Sn at 3.34 Å [cuboctahedron]", "Sn": "4 Sn at 3.23 Å, 4 Pu at 3.34 Å and 4 Sb at 3.34 Å", "Sb": "4 Pu at 3.23 Å and 8 Sn at 3.34 Å [cuboctahedron]"}, "lowest_mixture_of_other_formulas": [{"formula": "PuSn3", "space_group": "Pm-3m", "share_of_atoms": 0.5, "formation_energy_eV_per_atom": -0.464, "structure_is_from": "the Materials Project"}, {"formula": "PuSb2", "space_group": "Cmce", "share_of_atoms": 0.375, "formation_energy_eV_per_atom": -0.715, "structure_is_from": "the Materials Project"}, {"formula": "Sn", "share_of_atoms": 0.125}], "energy_above_that_mixture_meV_per_atom": 11}, "structure": {"cell": {"a": 4.563, "c": 4.873}, "sites": [["Pu", "1a", 0, 0, 0], ["Sn", "2e", 0, 0.5, 0.5], ["Sb", "1c", 0.5, 0.5, 0]], "relaxed_in": "r²SCAN+rVV10", "before_relaxation": {"source": "a calculated one from the Alexandria database", "space_group": "P4/mmm", "cell": {"a": 4.589, "c": 4.878}, "sites": [["Pu", "1a", 0, 0, 0], ["Sn", "2e", 0, 0.5, 0.5], ["Sb", "1c", 0.5, 0.5, 0]]}}, "notes_on_the_results": {"notes": ["The formation energy is relative to distorted δ-Pu (not its usual form, antiferromagnetic in r²SCAN+rVV10, unlike the real metal), grey Sn and rhombohedral Sb.", "In its magnetic order, a distortion strains the crystal by up to 0.9%, which is averaged out in the structure that is given.", "Spin–orbit coupling's change in the states at the Fermi level is so large that it may come from a sharp peak in the density of states, and is then unreliable."]}, "run_times": {"relaxation_and_ground_state": ["The learned potential PET-OMat, first guess at the structure, which DFT may not use (4 atoms): 10 s on 4 vCPUs (AMD EPYC).", "r²SCAN+rVV10 single point, 11 runs (spin-polarised): from 9 s (4 atoms, 5×5×5 k-mesh) to 38 s (8 atoms, 160 k-points, light settings) on 4 vCPUs (AMD EPYC), summing to 3.6 min.", "r²SCAN+rVV10 single point (8 atoms, 448 k-points, spin-polarised): 33 s on 16 vCPUs (AMD EPYC).", "r²SCAN+rVV10 relaxation, 4 runs (spin-polarised): from 49 s (4 atoms, 360 k-points, 6 steps) to 3.2 min (8 atoms, 448 k-points, 5 steps) on 16 vCPUs, summing to 6.1 min.", "r²SCAN+rVV10 single point with band energies (8 atoms, 448 k-points, bands at 203 k-points, spin-polarised): 80 s on 16 vCPUs (Intel Xeon).", "r²SCAN+rVV10 single point with density of states (8 atoms, 108 k-points, 864-point k-mesh for the density of states, spin-polarised): 18 s on 16 vCPUs (AMD EPYC).", "r²SCAN+rVV10+SOC single point with density of states (8 atoms, 108 k-points, 864-point k-mesh for the density of states): 1.8 min on 16 vCPUs (AMD EPYC).", "Together these used 3.0 vCPU-hours."]}}